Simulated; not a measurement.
{"material": "amorphous Ta₀.₈Ba₀.₂O₂.₂ on SiGe₃", "family": "amorphous insulators on silicon, germanium and other cubic channels", "design": {"channel": "SiGe3", "host": "Ta", "guest": "Ba", "share": 0.2, "nitrogen": 0}, "what": "one periodic stack of amorphous Ta₀.₈Ba₀.₂O₂.₂ and SiGe₃(001), with two interfaces", "formula": "Ba7Ta28Ge64O93Si24", "method": "A stack is periodic, with two abrupt interfaces on SiGe₃(001), and has no native oxide, interlayer, hydrogen or fixed charge. The insulator has just enough extra anions to take the electrons of the faces' cut bonds. The channel is an unstrained, ordered cell of eight atoms, and not a random alloy. The insulator was melted and quenched between the faces by the learned potential PET-MAD, with every mass set to 25 u, under restraints that keep the channel whole, its back bonds free of anions, the anions apart and the film unpolarised. Then r²SCAN relaxed it for up to about eight steps at one k-point, with the channel's inner planes held, and lined up the two sides by the potentials at their atoms. The insulator's edges are medians over 6 cells of the glass alone, which PET-MAD quenched and r²SCAN relaxed. They are from PBE0 with 1/ε∞ of exact exchange, in one snapshot of PET-MAD's zero-point and 300 K vibrations. The channel's edges are HSE06's at r²SCAN's lattice, with the valence edge raised as spin–orbit coupling raises r²SCAN's. The code is our DFT code, but for the channel's lattice and spin–orbit shift and the glass's ε∞, which are VASP's.", "check_against_measurements": {"summary": "This method failed its check, against internal photoemission from one group on 12 channels and photoemission from seven groups on silicon. Between channels, a change in the insulator's conduction edge over the channel's valence edge was 0.68 eV off (root mean square), where 0.5 was allowed and predicting no change gives 0.70. A change of insulator was 0.69 eV off for electrons, against 0.64, and 0.87 for holes, against 0.92. Without silica, both were about twice as far off as predicting no change. Against internal photoemission, the conduction edges of insulators other than silica lay 0.5 eV too low on silicon, on average, and 0.5 eV too high on germanium. Barriers for holes were 0.7 eV too high on average, and Al₂O₃'s and HfO₂'s on silicon 0.9 to 2.3 eV too high. Nine of the alloy channels weren't compared, SiGe among them. The channel's gap, which the barrier for electrons subtracts, is unchecked, as are the density, the permittivity and the bonds.", "properties": {}}, "caveats": ["The potential feels no long-range field, and it sets where the ions near the interface end up, and so the interface's dipole. Melting eight pairs again in r²SCAN moved their mean barriers by up to 0.7 eV, and the standard errors leave that out.", "A stack has a gap if r²SCAN gives it over 0.3 eV at its one k-point. The others are averaged in, and the mean is unsound if they are the majority.", "By our own rule, a cell is partly crystallised if its cations' strongest Bragg peak is over half a perfect crystal's. Glassy ones have 0.15 to 0.4 of it, and some lie between.", "The hybrid's gaps of these glasses can miss those of real films by about 2 eV either way. Silica's is 9.9 eV against a measured 8.9 (Afanas'ev and Stesmans, 2000)."], "this_stack": {"electron_barrier_ev": 1.175, "hole_barrier_ev": 3.71, "r2scan_gap_at_one_k_point_ev": 1.078}, "mean_of_all_stacks": {"electron_barrier_ev": 1.442, "hole_barrier_ev": 3.443, "percent_with_a_gap": 100.0}, "partly_crystallised": false, "strongest_bragg_peak_of_the_cations": 0.321, "mean_atom_of_the_channel_faces": {"bonds_to_insulator_anions": 2.188, "bonds_to_insulator_cations": 0.0, "bonds_along_the_face": 0.0, "share_with_under_four_bonds": 0.0}, "largest_force_left_ev_angstrom": 0.257, "quench_ps": 14.1, "structure_from_learned_potential": {"lattice_angstrom": [[11.229, 0.0, 0.0], [0.0, 11.229, 0.0], [0.0, 0.0, 33.965]], "sites_fractional": [["Ge", 0.0087, 0.006, 0.415], ["Ge", 0.2803, 0.2796, 0.4153], ["Ge", 0.0248, 0.5225, 0.408], ["Ge", 0.244, 0.7419, 0.4114], ["Ge", 0.5008, 0.0001, 0.408], ["Ge", 0.7125, 0.2053, 0.4144], ["Ge", 0.4998, 0.4904, 0.4169], ["Ge", 0.7758, 0.7718, 0.4099], ["Ge", 0.3717, 0.1312, 0.3713], ["Ge", 0.3829, 0.6225, 0.373], ["Ge", 0.8703, 0.1177, 0.373], ["Ge", 0.8754, 0.6228, 0.3689], ["Si", 0.1366, 0.3776, 0.3721], ["Si", 0.1308, 0.8824, 0.3717], ["Si", 0.63, 0.3704, 0.3746], ["Si", 0.6269, 0.8737, 0.3696], ["Si", 0.25, 0.0037, 0.3312], ["Si", 0.2538, 0.5007, 0.3313], ["Si", 0.7502, 0.9967, 0.3305], ["Si", 0.7472, 0.4952, 0.3319], ["Ge", 0.0015, 0.2511, 0.3335], ["Ge", 0.0044, 0.7555, 0.331], ["Ge", 0.5026, 0.2543, 0.3314], ["Ge", 0.5019, 0.7498, 0.3308], ["Ge", 0.1264, 0.1236, 0.2893], ["Ge", 0.3736, 0.3764, 0.2893], ["Ge", 0.1264, 0.6236, 0.2893], ["Ge", 0.3736, 0.8764, 0.2893], ["Ge", 0.6264, 0.1236, 0.2893], ["Ge", 0.8736, 0.3764, 0.2893], ["Ge", 0.6264, 0.6236, 0.2893], ["Ge", 0.8736, 0.8764, 0.2893], ["Ge", 0.0014, 0.9986, 0.247], ["Ge", 0.2486, 0.2514, 0.247], ["Ge", 0.0014, 0.4986, 0.247], ["Ge", 0.2486, 0.7514, 0.247], ["Ge", 0.5014, 0.9986, 0.247], ["Ge", 0.7486, 0.2514, 0.247], ["Ge", 0.5014, 0.4986, 0.247], ["Ge", 0.7486, 0.7514, 0.247], ["Ge", 0.3736, 0.1236, 0.2057], ["Ge", 0.3736, 0.6236, 0.2057], ["Ge", 0.8736, 0.1236, 0.2057], ["Ge", 0.8736, 0.6236, 0.2057], ["Si", 0.1264, 0.3764, 0.2057], ["Si", 0.1264, 0.8764, 0.2057], ["Si", 0.6264, 0.3764, 0.2057], ["Si", 0.6264, 0.8764, 0.2057], ["Si", 0.2486, 0.9986, 0.1653], ["Si", 0.2486, 0.4986, 0.1653], ["Si", 0.7486, 0.9986, 0.1653], ["Si", 0.7486, 0.4986, 0.1653], ["Ge", 0.0014, 0.2514, 0.1653], ["Ge", 0.0014, 0.7514, 0.1653], ["Ge", 0.5014, 0.2514, 0.1653], ["Ge", 0.5014, 0.7514, 0.1653], ["Ge", 0.1264, 0.1236, 0.124], ["Ge", 0.3736, 0.3764, 0.124], ["Ge", 0.1264, 0.6236, 0.124], ["Ge", 0.3736, 0.8764, 0.124], ["Ge", 0.6264, 0.1236, 0.124], ["Ge", 0.8736, 0.3764, 0.124], ["Ge", 0.6264, 0.6236, 0.124], ["Ge", 0.8736, 0.8764, 0.124], ["Ge", 0.0036, 0.9969, 0.0818], ["Ge", 0.2494, 0.25, 0.082], ["Ge", 0.0007, 0.5004, 0.0804], ["Ge", 0.243, 0.7567, 0.0798], ["Ge", 0.4971, 0.0057, 0.0792], ["Ge", 0.7443, 0.2544, 0.0797], ["Ge", 0.4966, 0.5023, 0.0827], ["Ge", 0.7489, 0.7542, 0.0821], ["Ge", 0.3632, 0.126, 0.0352], ["Ge", 0.3623, 0.6194, 0.0419], ["Ge", 0.8748, 0.1203, 0.0424], ["Ge", 0.8712, 0.6284, 0.0395], ["Si", 0.1406, 0.3862, 0.0424], ["Si", 0.1232, 0.8821, 0.0355], ["Si", 0.62, 0.3887, 0.0394], ["Si", 0.6322, 0.8852, 0.0414], ["Si", 0.2179, 0.0239, 0.9916], ["Si", 0.2549, 0.5047, 0.9906], ["Si", 0.7739, 0.9839, 0.0002], ["Si", 0.7222, 0.5341, 0.0], ["Ge", 0.024, 0.2382, 0.0078], ["Ge", 0.9749, 0.7717, 0.9947], ["Ge", 0.4604, 0.2969, 1.0], ["Ge", 0.5154, 0.736, 0.0087], ["O", 0.9284, 0.9427, 0.7574], ["O", 0.9934, 0.465, 0.6884], ["O", 0.7304, 0.0809, 0.8883], ["O", 0.9706, 0.8331, 0.6063], ["O", 0.7828, 0.493, 0.9595], ["O", 0.3977, 0.8721, 0.8899], ["Ta", 0.3664, 0.2697, 0.7617], ["O", 0.5984, 0.3336, 0.8153], ["O", 0.2841, 0.6946, 0.817], ["Ta", 0.781, 0.9196, 0.7853], ["Ta", 0.3861, 0.0355, 0.906], ["O", 0.2571, 0.2454, 0.4656], ["Ba", 0.0195, 0.4341, 0.8309], ["O", 0.8705, 0.8817, 0.4289], ["O", 0.1584, 0.636, 0.6131], ["O", 0.112, 0.6543, 0.4172], ["Ta", 0.7367, 0.853, 0.6743], ["O", 0.1123, 0.9097, 0.8799], ["O", 0.2682, 0.7818, 0.5412], ["O", 0.6242, 0.6344, 0.989], ["Ta", 0.8776, 0.3338, 0.7189], ["O", 0.2111, 0.7102, 0.8938], ["O", 0.7155, 0.0735, 0.9683], ["Ba", 0.3907, 0.375, 0.8912], ["O", 0.2657, 0.0159, 0.4973], ["O", 0.7603, 0.2376, 0.4636], ["O", 0.0273, 0.6969, 0.8378], ["O", 0.1983, 0.5296, 0.7661], ["O", 0.1053, 0.9909, 0.698], ["Ta", 0.6852, 0.2165, 0.7814], ["O", 0.9531, 0.518, 0.9058], ["O", 0.0369, 0.7468, 0.6764], ["O", 0.5788, 0.8912, 0.672], ["O", 0.4521, 0.7848, 0.9642], ["O", 0.8105, 0.1767, 0.7396], ["Ta", 0.3642, 0.5979, 0.7792], ["O", 0.1326, 0.1181, 0.4213], ["O", 0.1996, 0.5416, 0.6838], ["O", 0.1806, 0.4767, 0.8865], ["O", 0.1924, 0.8651, 0.6239], ["O", 0.0776, 0.9147, 0.5458], ["Ta", 0.1592, 0.7861, 0.8425], ["O", 0.4222, 0.9129, 0.4421], ["Ta", 0.1366, 0.7749, 0.575], ["Ta", 0.6742, 0.5529, 0.6942], ["O", 0.779, 0.4591, 0.4929], ["O", 0.4987, 0.0302, 0.9466], ["O", 0.9167, 0.2931, 0.8804], ["Ba", 0.7147, 0.0003, 0.5018], ["O", 0.0206, 0.0025, 0.4689], ["Ta", 0.0466, 0.9145, 0.6498], ["O", 0.1172, 0.127, 0.9847], ["Ta", 0.8426, 0.7331, 0.5776], ["O", 0.8744, 0.9776, 0.8339], ["Ta", 0.3749, 0.7244, 0.9192], ["Ta", 0.143, 0.4412, 0.7233], ["O", 0.5488, 0.5463, 0.4657], ["Ta", 0.1276, 0.0707, 0.8932], ["O", 0.7372, 0.7871, 0.8109], ["Ta", 0.9823, 0.0679, 0.7254], ["O", 0.6607, 0.0433, 0.7898], ["O", 0.0755, 0.1298, 0.7657], ["Ta", 0.6213, 0.1482, 0.9277], ["O", 0.2832, 0.2627, 0.8086], ["Ba", 0.4921, 0.9376, 0.7417], ["O", 0.8799, 0.9567, 0.6764], ["O", 0.8328, 0.8359, 0.537], ["O", 0.7177, 0.8789, 0.7335], ["Ta", 0.6871, 0.5907, 0.4947], ["Ta", 0.8666, 0.3743, 0.9268], ["Ta", 0.2031, 0.0777, 0.8033], ["O", 0.7157, 0.6337, 0.5474], ["Ta", 0.6476, 0.4891, 0.7985], ["O", 0.7636, 0.5336, 0.8318], ["O", 0.264, 0.7577, 0.4631], ["O", 0.391, 0.3875, 0.4299], ["O", 0.1136, 0.1585, 0.5379], ["O", 0.2601, 0.1665, 0.912], ["O", 0.3528, 0.4022, 0.9787], ["O", 0.8071, 0.2091, 0.8201], ["O", 0.1653, 0.9126, 0.8021], ["O", 0.9512, 0.2979, 0.9651], ["O", 0.2863, 0.0468, 0.8517], ["O", 0.41, 0.4327, 0.7616], ["Ba", 0.3588, 0.6989, 0.6592], ["O", 0.1199, 0.4848, 0.9697], ["O", 0.971, 0.2185, 0.6935], ["O", 0.0737, 0.1387, 0.8448], ["O", 0.0384, 0.0623, 0.621], ["O", 0.0092, 0.6838, 0.5529], ["O", 0.2534, 0.9739, 0.9476], ["O", 0.7511, 0.375, 0.7624], ["O", 0.9723, 0.0855, 0.9112], ["O", 0.5004, 0.8832, 0.5168], ["O", 0.5398, 0.5643, 0.6663], ["O", 0.7489, 0.8041, 0.6187], ["O", 0.9824, 0.5068, 0.4587], ["O", 0.0176, 0.7167, 0.9479], ["Ta", 0.8937, 0.3536, 0.4627], ["O", 0.4658, 0.6126, 0.8983], ["Ta", 0.3542, 0.8754, 0.495], ["O", 0.5265, 0.209, 0.7532], ["O", 0.608, 0.0924, 0.4334], ["O", 0.7613, 0.4094, 0.6851], ["O", 0.3969, 0.7025, 0.7404], ["O", 0.8905, 0.3516, 0.4094], ["Ta", 0.8722, 0.1197, 0.8633], ["Ba", 0.0089, 0.7611, 0.4812], ["Ba", 0.823, 0.7265, 0.8765], ["O", 0.8636, 0.0897, 0.5512], ["O", 0.7204, 0.2919, 0.9228], ["O", 0.9087, 0.5993, 0.619], ["O", 0.2428, 0.3054, 0.7229], ["O", 0.86, 0.8816, 0.981], ["O", 0.0126, 0.255, 0.4796], ["O", 0.32, 0.0877, 0.7628], ["Ta", 0.0136, 0.058, 0.5654], ["O", 0.6401, 0.5708, 0.7471], ["O", 0.9998, 0.3856, 0.7548], ["O", 0.4993, 0.1463, 0.8841], ["O", 0.5172, 0.2662, 0.9528], ["Ta", 0.1423, 0.131, 0.4802], ["Ta", 0.0384, 0.6008, 0.6516], ["Ta", 0.1119, 0.5799, 0.9225], ["O", 0.5044, 0.576, 0.8119], ["O", 0.276, 0.6137, 0.9551], ["O", 0.7668, 0.6872, 0.6859], ["O", 0.7488, 0.7049, 0.4608]]}, "structure_after_r2scan": {"lattice_angstrom": [[11.229, 0.0, 0.0], [0.0, 11.229, 0.0], [0.0, 0.0, 33.965]], "sites_fractional": [["Ge", 0.0109, 0.0104, 0.4124], ["Ge", 0.2675, 0.2702, 0.4156], ["Ge", 0.0224, 0.5264, 0.4079], ["Ge", 0.2396, 0.7419, 0.4095], ["Ge", 0.5, 0.0027, 0.4091], ["Ge", 0.7127, 0.2115, 0.4128], ["Ge", 0.4894, 0.4837, 0.4156], ["Ge", 0.7739, 0.7736, 0.408], ["Ge", 0.3681, 0.1297, 0.3719], ["Ge", 0.38, 0.6219, 0.3728], ["Ge", 0.869, 0.1205, 0.3728], ["Ge", 0.8733, 0.6229, 0.3685], ["Si", 0.1338, 0.3794, 0.373], ["Si", 0.1301, 0.8839, 0.3707], ["Si", 0.6266, 0.3721, 0.3742], ["Si", 0.6227, 0.8745, 0.3702], ["Si", 0.2503, 0.0031, 0.3302], ["Si", 0.2519, 0.4994, 0.3311], ["Si", 0.7494, 0.997, 0.3304], ["Si", 0.7462, 0.4951, 0.3312], ["Ge", 0.0008, 0.253, 0.3332], ["Ge", 0.0041, 0.7553, 0.3304], ["Ge", 0.5007, 0.2528, 0.3313], ["Ge", 0.501, 0.7489, 0.3305], ["Ge", 0.1264, 0.1236, 0.2893], ["Ge", 0.3736, 0.3764, 0.2893], ["Ge", 0.1264, 0.6236, 0.2893], ["Ge", 0.3736, 0.8764, 0.2893], ["Ge", 0.6264, 0.1236, 0.2893], ["Ge", 0.8736, 0.3764, 0.2893], ["Ge", 0.6264, 0.6236, 0.2893], ["Ge", 0.8736, 0.8764, 0.2893], ["Ge", 0.0014, 0.9986, 0.247], ["Ge", 0.2486, 0.2514, 0.247], ["Ge", 0.0014, 0.4986, 0.247], ["Ge", 0.2486, 0.7514, 0.247], ["Ge", 0.5014, 0.9986, 0.247], ["Ge", 0.7486, 0.2514, 0.247], ["Ge", 0.5014, 0.4986, 0.247], ["Ge", 0.7486, 0.7514, 0.247], ["Ge", 0.3736, 0.1236, 0.2057], ["Ge", 0.3736, 0.6236, 0.2057], ["Ge", 0.8736, 0.1236, 0.2057], ["Ge", 0.8736, 0.6236, 0.2057], ["Si", 0.1264, 0.3764, 0.2057], ["Si", 0.1264, 0.8764, 0.2057], ["Si", 0.6264, 0.3764, 0.2057], ["Si", 0.6264, 0.8764, 0.2057], ["Si", 0.2486, 0.9986, 0.1653], ["Si", 0.2486, 0.4986, 0.1653], ["Si", 0.7486, 0.9986, 0.1653], ["Si", 0.7486, 0.4986, 0.1653], ["Ge", 0.0014, 0.2514, 0.1653], ["Ge", 0.0014, 0.7514, 0.1653], ["Ge", 0.5014, 0.2514, 0.1653], ["Ge", 0.5014, 0.7514, 0.1653], ["Ge", 0.1264, 0.1236, 0.124], ["Ge", 0.3736, 0.3764, 0.124], ["Ge", 0.1264, 0.6236, 0.124], ["Ge", 0.3736, 0.8764, 0.124], ["Ge", 0.6264, 0.1236, 0.124], ["Ge", 0.8736, 0.3764, 0.124], ["Ge", 0.6264, 0.6236, 0.124], ["Ge", 0.8736, 0.8764, 0.124], ["Ge", 0.0054, 0.9963, 0.0822], ["Ge", 0.2521, 0.2464, 0.0817], ["Ge", 0.003, 0.4957, 0.0801], ["Ge", 0.2467, 0.7537, 0.08], ["Ge", 0.4982, 0.0024, 0.0793], ["Ge", 0.7469, 0.252, 0.0805], ["Ge", 0.4972, 0.5017, 0.0832], ["Ge", 0.753, 0.7472, 0.0822], ["Ge", 0.3665, 0.1232, 0.0331], ["Ge", 0.3656, 0.6169, 0.0407], ["Ge", 0.8766, 0.1184, 0.0419], ["Ge", 0.8708, 0.6177, 0.0376], ["Si", 0.1437, 0.3804, 0.0411], ["Si", 0.1241, 0.8783, 0.0358], ["Si", 0.6204, 0.3848, 0.0406], ["Si", 0.6332, 0.8772, 0.0426], ["Si", 0.2181, 0.0181, 0.9915], ["Si", 0.2594, 0.4965, 0.9917], ["Si", 0.7741, 0.9754, 0.0031], ["Si", 0.7176, 0.5222, 0.9985], ["Ge", 0.0266, 0.2324, 0.0059], ["Ge", 0.9746, 0.7677, 0.9965], ["Ge", 0.4671, 0.295, 0.9997], ["Ge", 0.5208, 0.7304, 0.0081], ["O", 0.9162, 0.9592, 0.7563], ["O", 0.9684, 0.4849, 0.6904], ["O", 0.7144, 0.0369, 0.8923], ["O", 0.9389, 0.8682, 0.6022], ["O", 0.7649, 0.4642, 0.9575], ["O", 0.3889, 0.8663, 0.8887], ["Ta", 0.3452, 0.2845, 0.7633], ["O", 0.5636, 0.358, 0.817], ["O", 0.2632, 0.7057, 0.8178], ["Ta", 0.7696, 0.9416, 0.785], ["Ta", 0.385, 0.0357, 0.9004], ["O", 0.2487, 0.2434, 0.4671], ["Ba", 0.0345, 0.4411, 0.8319], ["O", 0.8766, 0.8787, 0.4245], ["O", 0.1278, 0.6513, 0.6133], ["O", 0.1087, 0.6578, 0.4187], ["Ta", 0.7077, 0.8609, 0.6742], ["O", 0.1062, 0.9198, 0.8863], ["O", 0.2369, 0.7858, 0.541], ["O", 0.6269, 0.6285, 0.9862], ["Ta", 0.8547, 0.3527, 0.7239], ["O", 0.2054, 0.7141, 0.8968], ["O", 0.7089, 0.0623, 0.9718], ["Ba", 0.3983, 0.3755, 0.8902], ["O", 0.2534, 0.0208, 0.5009], ["O", 0.7539, 0.2463, 0.4622], ["O", 0.0153, 0.7091, 0.8435], ["O", 0.1761, 0.548, 0.7664], ["O", 0.0766, 0.0171, 0.6975], ["Ta", 0.6607, 0.2336, 0.7868], ["O", 0.9531, 0.5132, 0.9073], ["O", 0.0074, 0.7689, 0.6745], ["O", 0.5487, 0.8973, 0.6739], ["O", 0.4552, 0.7852, 0.9641], ["O", 0.8028, 0.1947, 0.7493], ["Ta", 0.3438, 0.6153, 0.7783], ["O", 0.1314, 0.1254, 0.4214], ["O", 0.1751, 0.5616, 0.6842], ["O", 0.1846, 0.4809, 0.8873], ["O", 0.1576, 0.8831, 0.6227], ["O", 0.0518, 0.9219, 0.5414], ["Ta", 0.149, 0.795, 0.8476], ["O", 0.4413, 0.9362, 0.452], ["Ta", 0.1074, 0.7914, 0.5751], ["Ta", 0.6484, 0.5637, 0.6948], ["O", 0.771, 0.4682, 0.4912], ["O", 0.4889, 0.0241, 0.9451], ["O", 0.9279, 0.2939, 0.877], ["Ba", 0.6649, 0.0169, 0.5059], ["O", 0.0192, 0.0047, 0.466], ["Ta", 0.0101, 0.9396, 0.6502], ["O", 0.114, 0.1187, 0.9768], ["Ta", 0.8136, 0.7484, 0.5757], ["O", 0.8642, 0.0244, 0.8304], ["Ta", 0.3728, 0.7232, 0.9207], ["Ta", 0.1207, 0.4599, 0.7236], ["O", 0.5396, 0.5473, 0.4635], ["Ta", 0.1117, 0.0688, 0.9088], ["O", 0.7431, 0.8109, 0.8134], ["Ta", 0.9767, 0.097, 0.733], ["O", 0.6426, 0.059, 0.7905], ["O", 0.0679, 0.1504, 0.7736], ["Ta", 0.6168, 0.1299, 0.93], ["O", 0.2733, 0.2811, 0.8121], ["Ba", 0.4729, 0.9575, 0.7445], ["O", 0.8459, 0.9642, 0.6715], ["O", 0.7974, 0.8532, 0.536], ["O", 0.6998, 0.8954, 0.7344], ["Ta", 0.6752, 0.5965, 0.4925], ["Ta", 0.8708, 0.3677, 0.9246], ["Ta", 0.2055, 0.0886, 0.811], ["O", 0.6983, 0.6414, 0.5459], ["Ta", 0.6221, 0.5089, 0.8006], ["O", 0.7342, 0.5531, 0.8351], ["O", 0.2675, 0.7697, 0.4604], ["O", 0.3861, 0.3763, 0.4286], ["O", 0.083, 0.1571, 0.5387], ["O", 0.2689, 0.1575, 0.9103], ["O", 0.3595, 0.3971, 0.9767], ["O", 0.7493, 0.2301, 0.8326], ["O", 0.1529, 0.9276, 0.8095], ["O", 0.9577, 0.2969, 0.9631], ["O", 0.3342, 0.048, 0.8427], ["O", 0.3878, 0.4516, 0.7618], ["Ba", 0.3366, 0.7183, 0.6576], ["O", 0.1259, 0.4758, 0.969], ["O", 0.948, 0.2371, 0.6983], ["O", 0.1093, 0.1373, 0.8569], ["O", 0.0082, 0.0846, 0.6204], ["O", 0.9749, 0.699, 0.5539], ["O", 0.2435, 0.9668, 0.9468], ["O", 0.7298, 0.3896, 0.7671], ["O", 0.9479, 0.0882, 0.9142], ["O", 0.4747, 0.8781, 0.527], ["O", 0.5134, 0.5748, 0.6673], ["O", 0.7194, 0.8136, 0.6189], ["O", 0.9777, 0.5135, 0.4586], ["O", 0.0151, 0.7112, 0.9495], ["Ta", 0.8869, 0.3617, 0.4616], ["O", 0.4626, 0.611, 0.8994], ["Ta", 0.3424, 0.882, 0.497], ["O", 0.5069, 0.2273, 0.7559], ["O", 0.6094, 0.0987, 0.4309], ["O", 0.7366, 0.4195, 0.6888], ["O", 0.3735, 0.7214, 0.7397], ["O", 0.8841, 0.3618, 0.4086], ["Ta", 0.836, 0.1333, 0.8707], ["Ba", 0.9987, 0.7677, 0.4803], ["Ba", 0.8061, 0.7288, 0.8803], ["O", 0.8334, 0.1, 0.55], ["O", 0.7426, 0.2535, 0.9137], ["O", 0.8807, 0.6205, 0.6203], ["O", 0.2205, 0.3248, 0.7242], ["O", 0.8608, 0.877, 0.982], ["O", 0.0055, 0.2606, 0.4774], ["O", 0.2989, 0.1107, 0.7624], ["Ta", 0.9793, 0.0573, 0.5654], ["O", 0.6172, 0.5831, 0.7477], ["O", 0.9784, 0.4095, 0.7573], ["O", 0.5056, 0.1468, 0.8842], ["O", 0.5401, 0.267, 0.954], ["Ta", 0.1291, 0.1343, 0.4821], ["Ta", 0.0107, 0.6192, 0.6523], ["Ta", 0.1133, 0.5787, 0.9246], ["O", 0.4829, 0.6022, 0.8117], ["O", 0.275, 0.6128, 0.9567], ["O", 0.7424, 0.6979, 0.6875], ["O", 0.7413, 0.709, 0.4589]]}, "definitions": "The barrier for holes is the channel's valence edge less the insulator's, and that for electrons is the insulator's conduction edge less the channel's. By our own rule, the glass's valence edge passes over one filled level for every 20 anions, which in oxides usually puts it 0.2 to 0.7 eV under the highest, and with nitrogen can put it further. Its conduction edge passes over up to as many empty levels that are spread over fewer than ten atoms.", "run_times": ["r²SCAN and HSE06 on the channel's crystal in our DFT code (8 atoms): 227 s on 16 vCPUs (AMD EPYC).", "melt, quench and vibrations of the glass with PET-MAD, 6 runs (96 atoms): 2,279 to 2,693 s each on 4 vCPUs (AMD EPYC).", "r²SCAN relaxation of the glass in our DFT code, 6 runs (96 atoms): 522 to 779 s each on 16 vCPUs (AMD EPYC, Intel Xeon).", "levels of the glass in our DFT code, once with HSE06 and twice with dielectric-dependent PBE0, 6 runs (96 atoms): 203 to 395 s each on 16 vCPUs (AMD EPYC).", "melt and quench of the insulator on the channel with PET-MAD, 10 runs (216 atoms): 884 to 1,114 s each on 16 vCPUs (AMD EPYC, Intel Xeon).", "r²SCAN relaxation of the stack in our DFT code, 10 runs (216 atoms): 244 to 670 s each on 16 vCPUs (AMD EPYC, Intel Xeon)."]}